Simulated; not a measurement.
{"formula": "CrPSe", "space_group": "P2_13", "property": "Bader charges", "method": {"name": "r²SCAN, with Bader's analysis of the density", "program": "our DFT code", "known_error": "In our tests on over 100 crystals, our DFT code's and VASP's mean charges of an element differed by 0.01 e in the median, and by about 0.3 e at most, in perchlorates, where our DFT code's match a calculation with all the electrons."}, "notes": ["A Bader charge is not an oxidation state: in a salt it's usually smaller, and in an alloy it also counts how the atoms share the space.", "Our own script averages the atoms' charges, and gives any maximum of the density on a bond between two like atoms of a non-metal or metalloid to those atoms.", "The remaining notes are on the crystal's structure and ground state.", "r²SCAN can choose the wrong magnetic order, or give one to a crystal that really has none."], "caution": "The crystal's structure or ground state is in some doubt; see the notes after the results.", "values": {"mean_charges_e": {"Cr": 1.17, "P": -0.53, "Se": -0.64}, "mean_basin_volumes_Å3": {"Cr": 10.9, "P": 20.1, "Se": 22.6}}, "structure": {"cell": {"a": 5.988}, "sites": [["Cr", "4a", 0.0115, 0.0115, 0.0115], ["P", "4a", 0.6106, 0.6106, 0.6106], ["Se", "4a", 0.3888, 0.3888, 0.3888]], "relaxed_in": "r²SCAN", "starting_structure": "a calculated one from the Alexandria database"}, "ground_state": {"method": "r²SCAN", "program": "our DFT code", "energy_above_hull_meV_per_atom": 73, "magnetic_order": "ferromagnetic"}, "notes_on_the_results": {"notes": ["The remaining notes are on the crystal's structure and ground state.", "Without a U, the gap in r²SCAN of a compound with moments on an open d shell can be several times too narrow."]}, "run_times": {"this_property": ["Our DFT code, r²SCAN single point with Bader charges (12 atoms, 250 k-points, spin-polarised): 74 s on 4 vCPUs (Intel Xeon)."]}}